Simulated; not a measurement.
{"formula": "Fe5Co6Si", "space_group": "Immm", "property": "relaxed structure and formation energy", "method": {"name": "r²SCAN", "program": "dft", "known_error": "On magnetic metals in our tests, it missed measured formation enthalpies by 0.08 eV per atom and volumes by 2% on average. Its competing phases and elements may have used one too. Put on one zero, their energies agreed within 0.13 meV per atom in nine of ten, but about one magnetic run in fifty ended in another state."}, "notes": ["A learned potential took the relaxation's first steps, and DFT finished it. No distortion of lower symmetry was looked for, except any that an order of spins or orbitals brings, so the crystal may be unstable against one.", "The hull is built from a list of measured and predicted phases of these elements, in the same method. Most of those were relaxed by a learned potential and then loosely by DFT, which in a few left the potential's cell as it was.", "In our tests the cohesive energies of 22 transition metals missed by 0.4 eV per atom on average, and a compound carries its elements' errors in proportion.", "The states at the Fermi level are averaged over about 0.1 eV.", "A label such as Fe1 counts that element's sites, in the structure's order.", "The formation energy is relative to ferromagnetic bcc Fe, ferromagnetic fcc Co (lower in r²SCAN than its usual form) and diamond Si.", "Our list of phases has no other structure of this formula, so none was compared.", "r²SCAN puts the magnetic metals Cr, Fe and Co too low in energy beside many of their compounds, so one that has been made can seem unstable, most of all where that element is among its competing phases. In our tests, the formation energies of CoSb, Co₂P, Zr₂Co, HfCo₂, FeGe, FeSi and Cr₃Si lay about 0.1 to 0.2 eV per atom above measured ones, but those of Pt's alloys with Cr or Fe (CrPt₃, FePt, FePt₃ and Fe₃Pt) lay about as far below.", "r²SCAN can give a metal moments that are too large, or that the real one lacks, and can choose the wrong order."], "structure": {"cell": {"a": 3.999, "b": 5.653, "c": 12.004}, "sites": [["Fe", "2a", 0, 0, 0], ["Fe", "4i", 0, 0, 0.3333], ["Fe", "4j", 0.5, 0, 0.1668], ["Co", "4h", 0, 0.2485, 0.5], ["Co", "8l", 0, 0.2503, 0.1664], ["Si", "2d", 0.5, 0, 0.5]], "relaxed_in": "r²SCAN", "before_relaxation": {"source": "a calculated one from the Alexandria database", "space_group": "Immm", "cell": {"a": 4.009, "b": 5.651, "c": 12.026}, "sites": [["Fe", "2a", 0, 0, 0], ["Fe", "4i", 0, 0, 0.3303], ["Fe", "4j", 0.5, 0, 0.1661], ["Co", "4h", 0, 0.2441, 0.5], ["Co", "8l", 0, 0.2528, 0.1649], ["Si", "2d", 0.5, 0, 0.5]]}}, "values": {"formation_energy_eV_per_atom": -0.272, "energy_above_hull_meV_per_atom": 13, "cohesive_energy_eV_per_atom": 4.97, "band_gap_eV": 0.0, "states_at_fermi_level_per_eV_per_atom": 0.29, "unenhanced_sommerfeld_coefficient_mJ_per_K2_per_mol_of_atoms": 0.68, "density_g_per_cm3": 8.09, "volume_Å3_per_atom": 11.31, "magnetic_order": "ferromagnetic", "kind_of_order_is_decided_in_this_method": true, "net_moment_μB_per_formula_unit": 25.35, "dimensions_of_bonding": 3, "is_polar": false, "nearest_neighbours_Å": {"Co–Si": 2.44, "Fe–Co": 2.44}, "neighbours": {"Fe1": "8 Co at 2.45 Å, 2 Si at 2.83 Å and 4 Fe at 2.83 Å", "Fe2": "8 Co (2 at 2.44 and 6 at 2.45 Å), 4 Fe at 2.83 Å and 2 Si at 2.83 Å", "Fe3": "8 Co (6 at 2.45 and 2 at 2.46 Å) and 6 Fe at 2.83 Å", "Co1": "2 Si at 2.44 Å, 6 Fe (2 at 2.44, 2 at 2.45 and 2 at 2.46 Å) and 6 Co (1 at 2.81, 4 at 2.83 and 1 at 2.84 Å)", "Co2": "1 Si at 2.45 Å, 7 Fe at 2.45 Å and 6 Co (1 at 2.82 and 5 at 2.83 Å)", "Si": "8 Co (4 at 2.44 and 4 at 2.45 Å) and 6 Fe at 2.83 Å"}, "shortest_distances_of_other_pairs_Å": {"Si–Si": 4.0}, "lowest_mixture_of_other_formulas": [{"formula": "FeCo", "space_group": "Pm-3m", "share_of_atoms": 0.667, "formation_energy_eV_per_atom": -0.219, "structure_is_from": "the Materials Project"}, {"formula": "Co2FeSi", "space_group": "Fm-3m", "share_of_atoms": 0.333, "formation_energy_eV_per_atom": -0.416, "structure_is_from": "the Materials Project"}], "energy_above_that_mixture_meV_per_atom": 13}, "notes_on_the_results": {"notes": ["The relaxed crystal is itself among the listed phases, one from Alexandria."]}, "run_times": {"relaxation_and_ground_state": ["The learned potential PET-OMat, first guess at the structure, which DFT may not use (12 atoms): 10 s on 4 vCPUs (AMD EPYC).", "r²SCAN single point, 9 runs (12 atoms): from 15 s (64 k-points, spin-polarised) to 89 s (648 k-points, spin-polarised) on 4 vCPUs, summing to 5.6 min.", "r²SCAN single point, 12 runs (spin-polarised): from 14 s (24 atoms, 160 k-points, light settings) to 56 s (48 atoms, 108 k-points, light settings) on 16 vCPUs (AMD EPYC), summing to 5.0 min.", "r²SCAN relaxation (12 atoms, 320 k-points, spin-polarised, 5 steps): 4 s on one H100 GPU.", "r²SCAN relaxation (12 atoms, 648 k-points, spin-polarised, 6 steps): 76 s on 4 vCPUs (Intel Xeon 6975P-C).", "r²SCAN relaxation, 3 runs (spin-polarised): from 33 s to 55 s (both of those: 24 atoms, 140 k-points, 6 steps) on 16 vCPUs (AMD EPYC), summing to 2.0 min.", "r²SCAN single point, with its SCF unconverged, 8 runs (12 atoms, 320 k-points, spin-polarised, light settings): 5.9 to 8.0 min each on 4 vCPUs (AMD EPYC), summing to 54 min.", "r²SCAN single point, with its SCF unconverged, 7 runs (24 atoms, 160 k-points, spin-polarised, light settings): 4.3 to 5.2 min each on 16 vCPUs (AMD EPYC), summing to 33 min.", "r²SCAN single point, 9 runs (12 atoms, 320 k-points, spin-polarised, light settings): 1.8 to 3.6 min each on 16 vCPUs (AMD EPYC), summing to 21 min.", "r²SCAN single point, 9 runs (24 atoms, 160 k-points, spin-polarised, light settings): 3.9 to 7.1 min each on 32 vCPUs (AMD EPYC), summing to 46 min.", "r²SCAN single point (12 atoms, 320 k-points, spin-polarised, light settings): 2.6 min on 4 vCPUs (AMD EPYC).", "r²SCAN single point with band energies (12 atoms, 648 k-points, bands at 249 k-points, spin-polarised): 42 s on 16 vCPUs (AMD EPYC).", "Together these used 45 vCPU-hours and 4 s of an H100."]}}